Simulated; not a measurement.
{"material": "amorphous La₂Hf₂O₇", "defect": "Ge in place of Hf", "method": "These results are calculated by density functional theory, in the hybrid HSE06 unless a key names another functional. The film is modelled by 6 periodic cells, with no surface, which were chosen from 8 for a low energy and a wide gap. First the learned potential PET-MAD-S 1.6 quenched them from the melt at about 80 K/ps, with springs to keep hot anions from pairing. r²SCAN then aged each by keeping whichever of over 100 local disturbances lowered it, and r²SCAN+rVV10 relaxed it to zero stress. Plain r²SCAN then relaxed its atoms once more. Each site is a random Hf atom of a cell. The film only relaxes about the defect, and isn't melted or annealed with it, so an impurity that was there during growth may be bonded otherwise. Our plane-wave PAW DFT code relaxed each charge at fixed volume and spin, first in r²SCAN (500 eV) from distorted starts and from the neighbouring charges' structures, and then in HSE06 (450 eV) from the best of those, at Γ. Spin–orbit coupling and zero-point motion are left out. Charged cells have Kumagai and Oba's correction, and vertical levels that of Gake et al., both in our own code, with the film's dielectric constants from perturbation theory in r²SCAN, at Γ in one to three of its cells.", "known_error": "In our tests, mostly on vacancies, H and main-group guests in oxides and nitrides, a site's thermodynamic level in HSE06 moved by 0.05 eV in VASP at the same structures (root mean square), by 0.2 in a cell four times as large, and by 0.2 with 60% more starts, which moved a mean of six sites by 0.1. Most hardly moved, and a few by 1 eV or more. Those starts moved HSE06's vertical levels by 0.4 eV, and formation energies in both HSE06 and r²SCAN by 0.2, apart from two sites in Si₃N₄. Where we compared them, HSE06's gaps of such cells lay from about 1.5 eV under measured ones (SiO₂ and AlN) to about 1 over (Nb₂O₅), so whether a level near an edge is in a real film's gap isn't settled.", "check_against_measurements": "In HSE06, eleven vertical levels in amorphous oxides were 0.9 eV from measured absorption, photoemission and detrapping energies (root mean square), which misses our bar of 0.6, though an absorption also has the attraction that these leave out. The error in a change was 1.2 eV, against 2.1 for predicting none. HSE06's thermodynamic levels in two silicate glasses failed against redox potentials in melts: under 80% of pairs were in order, and changes were worse than predicting none. A melt compensates each charge and these cells don't, and the errors follow the defect's charge, by about 1 eV for each unit.", "definitions": "A level is the Fermi level at which two relaxed charges are equal in energy, whatever barrier lies between them. A vertical level keeps the atoms of its first charge, and has no attraction between electron and hole. Each method's edges are its own highest filled and lowest empty levels of the same cell with nothing added. They can be tail states, and they and the film's own traps can lie on the miscoordinated atoms that a fast quench leaves. U is the level at which a charge gains an electron less that at which it loses one. It is given only at sites where every carrier is on or beside the defect, and the spin on the Ge changes in both steps with no bond between anions made or broken, so its mean needn't be the difference of the mean levels. A carrier counts as spread if under about half of it lies in a sphere of 15 atoms' volume. So small a cell can't hold a shallow, hydrogen-like state. A state with no unpaired electron is spin-restricted. Each method has its own state of each charge, which is the lowest that it found, except that one with a spread carrier has to be 0.7 eV lower to count, and one with a carrier trapped elsewhere 0.5 eV. Charges that weren't tried can be lower, as the film itself can trap further carriers. A bond is any contact within 0.45 Å of the covalent radii's sum that no third atom bridges at over 80°. Formation energies have the Fermi level at the method's own valence edge, and exchange atoms with Ge and hcp Hf. They leave out what the glass itself gained, where undoing the defect shows a gain. If the Ge held all the change, its formal valence would be the charge plus 4.", "charges_tried": ["+1", "0", "−1", "−2"], "sites": 6, "levels": [{"charges": "+1/0", "above_valence_edge_in_hse06_ev": {"mean": 0.78, "standard_deviation": 0.18, "sites": 6}, "below_conduction_edge_in_hse06_ev": {"mean": 4.55, "standard_deviation": 0.12, "sites": 6}, "above_valence_edge_by_site_in_hse06_ev": [0.74, 0.42, 0.9, 0.86, 0.85, 0.91], "above_valence_edge_where_all_carriers_are_on_or_beside_the_defect_in_hse06_ev": {"mean": 0.72, "standard_deviation": 0.2, "sites": 4}, "above_valence_edge_in_r2scan_ev": {"mean": 0.14, "standard_deviation": 0.18, "sites": 6}, "notes_on_hse06": ["At 4 of the 6 sites the spin changes on the atoms beside the Ge, and hardly on the Ge itself.", "At 2 of the 6 sites a carrier lies mainly on the film's atoms beyond the defect's first neighbours at charge +1, in a trap that the film has anyway or that the defect made."]}, {"charges": "0/−1", "above_valence_edge_in_hse06_ev": {"mean": 4.24, "standard_deviation": 0.24, "sites": 6}, "below_conduction_edge_in_hse06_ev": {"mean": 1.09, "standard_deviation": 0.26, "sites": 6}, "above_valence_edge_by_site_in_hse06_ev": [3.96, 4.43, 4.47, 4.2, 4.42, 3.94], "above_valence_edge_where_all_carriers_are_on_or_beside_the_defect_in_hse06_ev": {"mean": 4.25, "standard_deviation": 0.27, "sites": 5}, "above_valence_edge_in_r2scan_ev": {"mean": 3.45, "standard_deviation": 0.27, "sites": 6}, "notes_on_hse06": ["At 1 of the 6 sites a carrier lies mainly on the film's atoms beyond the defect's first neighbours at charge −1, in a trap that the film has anyway or that the defect made."]}, {"charges": "−1/−2", "above_valence_edge_in_hse06_ev": {"mean": 2.88, "standard_deviation": 0.43, "sites": 6}, "below_conduction_edge_in_hse06_ev": {"mean": 2.45, "standard_deviation": 0.47, "sites": 6}, "above_valence_edge_by_site_in_hse06_ev": [2.91, 3.16, 2.86, 3.52, 2.47, 2.36], "above_valence_edge_where_all_carriers_are_on_or_beside_the_defect_in_hse06_ev": {"mean": 2.75, "standard_deviation": 0.33, "sites": 5}, "above_valence_edge_in_r2scan_ev": {"mean": 2.02, "standard_deviation": 0.27, "sites": 6}, "notes_on_hse06": ["At 1 of the 6 sites a carrier lies mainly on the film's atoms beyond the defect's first neighbours at charge −1, in a trap that the film has anyway or that the defect made."]}, {"charges": "0/−2", "above_valence_edge_in_hse06_ev": {"mean": 3.56, "standard_deviation": 0.27, "sites": 6}, "below_conduction_edge_in_hse06_ev": {"mean": 1.77, "standard_deviation": 0.3, "sites": 6}, "above_valence_edge_by_site_in_hse06_ev": [3.44, 3.8, 3.67, 3.86, 3.45, 3.15], "above_valence_edge_in_r2scan_ev": {"mean": 2.74, "standard_deviation": 0.22, "sites": 6}}], "vertical_levels": [{"from_charge": "+1", "to_charge": "0", "above_valence_edge_in_hse06_ev": {"mean": 2.58, "standard_deviation": 0.32, "sites": 4}, "below_conduction_edge_in_hse06_ev": {"mean": 2.75, "standard_deviation": 0.25, "sites": 4}, "above_valence_edge_by_site_in_hse06_ev": [2.77, 2.12, null, 2.6, 2.82, null], "notes_on_hse06": ["At 2 of the 6 sites there is no value, as a carrier lay away from the defect, the orbital nearest the gap wasn't the defect's, the changed state wasn't found on it, or a calculation failed. The mean leaves such sites out."]}, {"from_charge": "−1", "to_charge": "0", "above_valence_edge_in_hse06_ev": {"mean": 1.66, "standard_deviation": 0.44, "sites": 5}, "below_conduction_edge_in_hse06_ev": {"mean": 3.65, "standard_deviation": 0.44, "sites": 5}, "above_valence_edge_by_site_in_hse06_ev": [1.28, 1.72, 2.37, null, 1.64, 1.3], "notes_on_hse06": ["At 1 of the 6 sites there is no value, as a carrier lay away from the defect, the orbital nearest the gap wasn't the defect's, the changed state wasn't found on it, or a calculation failed. The mean leaves such sites out."]}, {"from_charge": "−1", "to_charge": "−2", "above_valence_edge_in_hse06_ev": {"mean": 4.56, "standard_deviation": 0.35, "sites": 5}, "below_conduction_edge_in_hse06_ev": {"mean": 0.76, "standard_deviation": 0.37, "sites": 5}, "above_valence_edge_by_site_in_hse06_ev": [4.37, 4.65, 5.1, null, 4.49, 4.18], "notes_on_hse06": ["At 1 of the 6 sites there is no value, as a carrier lay away from the defect, the orbital nearest the gap wasn't the defect's, the changed state wasn't found on it, or a calculation failed. The mean leaves such sites out."]}, {"from_charge": "−2", "to_charge": "−1", "above_valence_edge_in_hse06_ev": {"mean": 1.07, "standard_deviation": 0.25, "sites": 6}, "below_conduction_edge_in_hse06_ev": {"mean": 4.26, "standard_deviation": 0.31, "sites": 6}, "above_valence_edge_by_site_in_hse06_ev": [1.48, 1.16, 0.78, 1.14, 0.96, 0.9]}], "u_by_charge_in_hse06_ev": {"−1": {"mean": -1.49, "standard_deviation": 0.34, "sites": 5}}, "states_in_hse06": [{"charge": "+1", "sites_by_where_its_carriers_lie": {"on or beside the defect": 4, "some trapped elsewhere in the film": 2}, "sites_where_it_is_the_lowest_of_the_charges_tried_somewhere_in_the_gap": 6, "sites_by_unpaired_electrons": {"1": 6}, "sites_by_element_with_most_spin": {"O": 6}, "the_guests_spin_and_bonds_are_of": "the 4 of these sites with no carrier elsewhere", "spin_on_the_added_Ge_where_the_state_has_unpaired_electrons": {"mean": -0.01, "standard_deviation": 0.0, "sites": 4}, "bonds_of_the_added_Ge": {"O": {"mean_number": 5.2, "mean_length_angstrom": 1.87}}, "formation_energy_in_r2scan_ev": {"mean": 5.61, "standard_deviation": 0.4, "sites": 6}}, {"charge": "0", "sites_where_it_is_the_lowest_of_the_charges_tried_somewhere_in_the_gap": 6, "sites_by_unpaired_electrons": {"0": 6}, "bonds_of_the_added_Ge": {"O": {"mean_number": 4.5, "mean_length_angstrom": 1.82}}, "formation_energy_in_r2scan_ev": {"mean": 5.75, "standard_deviation": 0.36, "sites": 6}}, {"charge": "−1", "sites_by_where_its_carriers_lie": {"on or beside the defect": 5, "some trapped elsewhere in the film": 1}, "sites_where_it_is_the_lowest_of_the_charges_tried_somewhere_in_the_gap": 0, "sites_by_unpaired_electrons": {"1": 6}, "sites_by_element_with_most_spin": {"Ge": 5, "Hf": 1}, "the_guests_spin_and_bonds_are_of": "the 5 of these sites with no carrier elsewhere", "spin_on_the_added_Ge_where_the_state_has_unpaired_electrons": {"mean": 0.47, "standard_deviation": 0.05, "sites": 5}, "bonds_of_the_added_Ge": {"O": {"mean_number": 3.8, "mean_length_angstrom": 1.91}}, "formation_energy_in_r2scan_ev": {"mean": 9.2, "standard_deviation": 0.12, "sites": 6}}, {"charge": "−2", "sites_by_where_its_carriers_lie": {"on or beside the defect": 6}, "sites_where_it_is_the_lowest_of_the_charges_tried_somewhere_in_the_gap": 6, "sites_by_unpaired_electrons": {"0": 6}, "bonds_of_the_added_Ge": {"O": {"mean_number": 2.8, "mean_length_angstrom": 1.88}, "La": {"mean_number": 0.2, "mean_length_angstrom": 3.5}, "Hf": {"mean_number": 0.2, "mean_length_angstrom": 2.95}}, "formation_energy_in_r2scan_ev": {"mean": 11.22, "standard_deviation": 0.27, "sites": 6}}], "film": {"cells": 6, "atoms_in_a_cell": {"Hf": 20, "La": 20, "O": 70}, "atoms_of_all_its_cells_by_number_of_bonds_in_r2scan": {"Hf": {"5": 11, "6": 97, "7": 12}, "La": {"5": 4, "6": 22, "7": 49, "8": 41, "9": 4}, "O": {"2": 1, "3": 117, "4": 283, "5": 19}}, "density_in_r2scan_rvv10_g_per_cm3": 7.65, "static_dielectric_constant_in_r2scan": 21.95, "electronic_dielectric_constant_in_r2scan": 4.19, "gap_in_hse06_ev": 5.33, "gap_in_r2scan_ev": 4.24, "cells_found_to_trap_one_hole_stably_with_nothing_added_in_hse06": "6 of 6", "level_of_that_hole_above_valence_edge_in_hse06_ev": {"mean": 0.78, "standard_deviation": 0.09, "sites": 6}, "cells_found_to_trap_one_electron_stably_with_nothing_added_in_hse06": "6 of 6", "level_of_that_electron_above_valence_edge_in_hse06_ev": {"mean": 4.6, "standard_deviation": 0.2, "sites": 6}}, "run_times": ["a batch of r²SCAN relaxations in our DFT code, 151 runs (110 atoms): 16 to 945 s each on 16 vCPUs (AMD EPYC, Intel Xeon).", "a batch of HSE06 relaxations in our DFT code, 45 runs (110 atoms): 63 to 1,892 s each on 16 vCPUs (AMD EPYC).", "a batch of HSE06 single points in our DFT code, 6 runs (110 atoms): 190 to 324 s each on 16 vCPUs (AMD EPYC)."]}